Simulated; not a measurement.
{"formula": "LiTl2TbCl6", "space_group": "P2_1/c", "property": "effective masses", "method": {"name": "r²SCAN+rVV10 without spin–orbit coupling or phonons, as the bare bands' conductivity masses, averaged over each edge's carriers at 300 K", "program": "Our DFT code and BoltzTraP2 26.3.1", "known_error": "Without spin–orbit coupling, masses in compounds of Tl, Pb, Bi, Po or At can be far off, and in our tests on two lead chalcogenides were about four times the measured ones or more."}, "notes": ["A carrier's mass is the harmonic mean over directions.", "The distance to the next band is the least at one k-point, among the states within 0.1 eV of the edge.", "Spin–orbit coupling on its heavy atoms can change the masses markedly.", "Real 4f levels, which are left out, can lie within the gap, and then take the place of a band edge.", "Coordinates of k are in the reciprocal axes of the conventional cell.", "The remaining notes are on the crystal's structure and ground state.", "Tb is calculated as trivalent, with its 4f electrons held in the core, so their moment and levels are left out. Its PAW file is pslibrary's, regenerated with an added f projector that was set by agreement with VASP.", "The gap in r²SCAN+rVV10 is usually too narrow, but the 4f levels that are left out, above all Pr's and Tb's, can really lie inside a wide gap, and make the real one narrower still.", "With spin–orbit coupling a gap in r²SCAN+rVV10 is usually too narrow, so it needn't be nearer the real one than the gap without.", "The ground state's values with spin–orbit coupling are our DFT code's without it, plus the changes that VASP finds in r²SCAN, since our DFT code can't add it with our PAW files that hold 4f electrons in the core."], "caution": "The crystal's structure or ground state is in some doubt; see the notes after the results.", "structure": {"cell": {"a": 7.118, "b": 7.225, "c": 12.419, "beta": 124.73}, "sites": [["Li", "2a", 0, 0, 0], ["Tl", "4e", 0.2378, 0.0471, 0.7484], ["Tb", "2d", 0.5, 0, 0.5], ["Cl", "4e", 0.1709, 0.2121, 0.4684], ["Cl", "4e", 0.258, 0.704, 0.4692], ["Cl", "4e", 0.3081, 0.0059, 0.2456]], "relaxed_in": "r²SCAN+rVV10", "starting_structure": "a calculated one from the Alexandria database"}, "values": {"electron_mass_mₑ": 0.69, "electron_masses_by_direction_mₑ": {"at 16° from c": 0.53, "at 16° from the normal to the bc plane": 0.82, "along b": 0.83}, "electron_density_of_states_mass_mₑ": 0.8, "effective_density_of_conduction_states_at_300_K_per_cm3": 1.8e+19, "conduction_bottom_at": "zone-boundary point k = (0.5, 0, 0)", "distance_to_the_next_conduction_band_eV": 0.0, "hole_mass_mₑ": 1.8, "hole_masses_by_direction_mₑ": {"at 5° from the normal to the ab plane": 1.2, "along b": 2.1, "at 5° from a": 3.2}, "hole_density_of_states_mass_mₑ": 3.0, "effective_density_of_valence_states_at_300_K_per_cm3": 1.3e+20, "valence_top_at": "near k = (0, 0.33, 0)", "distance_to_the_next_valence_band_eV": 0.0}, "ground_state": {"method": "r²SCAN+rVV10", "program": "our DFT code", "energy_above_hull_meV_per_atom": 21, "magnetic_order_without_4f_moments": "none"}, "notes_on_the_results": {"notes": ["The remaining notes are on the crystal's structure and ground state.", "The ground state's band edges weren't searched for again with spin–orbit coupling, so its gap with that may be too wide."]}, "run_times": {"this_property": ["Our DFT code, r²SCAN+rVV10 single point with band energies, 6 runs (20 atoms, 24 k-points): from 26 s (bands at 320 k-points) to 47 s (bands at 254 k-points) on 16 vCPUs (Intel Xeon), summing to 3.6 min.", "BoltzTraP2, band interpolation and Boltzmann transport (20 atoms, 8 bands, 562 irreducible k-points): 11 s on 4 vCPUs (Intel Xeon).", "Together these used 59 vCPU-minutes."]}}